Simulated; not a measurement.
{"film": "amorphous In–Ga–Zn oxide (In:Ga:Zn = 2:1:1)", "defect": "an oxygen vacancy", "method": "Plane-wave PAW DFT in VASP 6.6.1, with the potentials In_d, Ga_d_GW, Zn, O and H, at 450 eV, in a periodic amorphous cell of about 72 metal atoms, made self-consistent at the one k-point (¼, ¼, ¼). Each run begins with a rough one in PBEsol, which in a charged cell gives a BRMIX warning, as it starts from neutral atoms. Every run is a single point at a structure that r²SCAN relaxed in our DFT code, in a cell that a learned potential had quenched. A defect's structure is a minimum from a search about one site. It needn't be the lowest there, nor its charge the stable one. The cell has one defect for about 100 O, and a uniform background cancels any charge. Its O are matched to the perfect film's by the least movement, which also names any vacant site, and a distance from the defect is from the nearest of that site and its H. r²SCAN and LAK are meta-GGAs, and HSE06 is a screened hybrid. A shift is a core electron's binding energy, as XPS sees it, less its element's mean in the perfect cell. An initial-state shift has no hole, and is that of the depth of r²SCAN's 1s level, for the metals too. A shift with the hole comes from the cost in total energy of taking an electron from one atom's O 1s, In 3d, Ga 2p or Zn 2p shell and out of the cell, while the valence electrons relax, without spin, and the atoms and the other core electrons are held. That cost less the 1s level's depth is set against its mean over eight O, or two atoms of that metal, drawn at random from the perfect cell, and the difference is added to the initial-state shift. A defect's cell is aligned with the perfect one on the levels of the half of the atoms that lie furthest from the defect. The atoms described are any hydroxyl's O, the nearest metal to any H on metal and, where electrons are trapped, the nearby metal or pair of metals whose spheres gain most s electrons in r²SCAN. Beside an H, those must also match the metals that hold the electrons in our DFT code. If that leaves no O or no metal, the most changed one is added, which is that within 4 Å whose 1s level the defect moves most, up or down. In, Ga and Zn count as bonded to O within 2.65, 2.35 and 2.5 Å, and to H within 2.45, 2.2 and 2.25, and H to O within 1.3.", "film's_making": "The film is modelled by 8 cubic, periodic and stoichiometric cells of 171 atoms, with no surface and no hydrogen of their own. A learned potential cooled each from a melt, at 10 K/ps from 1,900 to 700 K, at no pressure. r²SCAN relaxed the cells to zero pressure, though a cube keeps a shear stress of about 1 GPa, and aged them: it put a vacancy (neutral, and +2) or a proton at each O, or a hydride beside each metal atom, relaxed, undid that and relaxed again, and kept any form that was over 0.04 eV lower with no O–O or metal–metal bond. A wider search can still find lower ones. A sputtered or ALD film isn't made so, and its structure may differ.", "known_errors": "An initial-state shift can have the wrong sign beside a defect: in our first 450 or so defects, r²SCAN's hole added 0.4 to 1.0 eV at a hydroxyl, and took 0.3 to 1.0 eV from a metal with trapped electrons, 0.2 ± 0.1 from a hydride's metal and 0.1 ± 0.2 from an O beside a vacancy. Beside a charged defect that was alone, with no free carriers, the shifts would be roughly 0.2 eV higher for each positive charge and lower for each negative one, which can be 100% of them, and that isn't added. The few drawn atoms leave the zero of the shifts with a hole unsure by about 0.04 eV, or 8% of a shift of 0.5 eV. In five defects' cells, a cutoff of 600 eV or four k-points moved r²SCAN's shifts by at most 0.01 eV, or 2% of their mean size. Between gases, such shifts were within about 5% of those of PySCF with all electrons, though each metal had only two or three gases. No larger cell was tried, and no second code has repeated a film.", "lab_check": "Against hydroxyls' measured O 1s shifts in eight crystalline hydroxides and oxyhydroxides, r²SCAN's were 14% (0.16 eV) off on average, mostly too small, which passes our bar of 25%. LAK's and HSE06's were 12% off. In amorphous InGaZnO₄, ZnGa₂O₄ and ZnAl₂O₄, seven separations of O 1s from a metal's line, less the same in that metal's own oxide, were 92% (0.23 eV) off in r²SCAN, which misses that bar, though the sources themselves scatter by 0.1 to 0.3 eV. The shifts of metal–metal bonds in GaSe and InSe had the right sign and were 33% too small, but are too few for a test. No shift at a vacancy or a hydride was checked.", "series": "XPS shifts: oxygen vacancies in amorphous In–Ga–Zn oxide (In:Ga:Zn = 2:1:1)", "cell": {"name": "cell 2, site 84, from a later search", "atoms_with_no_defect": "In36 Ga18 Zn18 O99", "side_Å": 13.01, "film's_density_g/cm³": 6.1}, "charge": "0", "metals_about_the_vacant_site_in_the_perfect_film": "In2GaZn", "atoms_within_4_Å_of_the_defect_or_described_below,_by_their_numbers_in_this_cell,_xyz_in_Å": "the vacant site: 0.00 0.00 0.00; O 107: 0.28 -1.37 -1.24; O 83: -1.36 1.21 -1.01; Ga 37: -0.42 0.11 -2.13; Zn 65: 1.98 -0.91 0.25; In 21: -0.96 -2.13 0.23; In 2: -0.77 2.34 0.81; O 152: 0.81 -2.09 1.47; O 94: 2.67 0.71 -0.85; In 0: 0.95 1.07 2.65; O 157: 2.70 0.14 1.80; O 114: -2.89 -1.51 -0.44; O 100: 0.87 1.00 -3.03; O 72: -1.85 -1.90 2.13; O 149: 0.92 3.35 -0.68; Zn 68: 1.93 2.27 -1.91; O 161: -2.76 1.71 1.41; Zn 55: -0.19 -1.76 3.19; In 7: -3.31 -0.40 1.49; O 147: -1.76 -0.69 -3.21; O 79: 2.92 -2.05 -1.16; Zn 60: -3.36 -0.11 -1.73; O 140: 0.70 3.25 2.05; Ga 44: -2.23 2.73 -1.76; In 16: 1.37 -3.16 -1.97", "about_this_form": ["In r²SCAN this form's highest filled level lies 0.3 to 0.7 eV under the conduction edge. ", "The perfect film here is a lower form of the cell, to which the search for this defect led, though the drawn atoms are the first form's.", "The film doesn't go back once this defect is undone, so its changes include a lasting rearrangement."], "atoms": [{"line": "O 1s of atom 147", "is": "the most changed O within 4 Å", "neighbours_(and_how_many_O_each_metal_has)": "Ga at 1.90 Å (4 O), In at 2.11 Å (5 O), In at 2.21 Å (6 O), Zn at 2.25 Å (5 O)", "from_the_defect_Å": 3.72, "in_the_perfect_film": "Ga at 2.06 Å (5 O), Zn at 2.09 Å (5 O), In at 2.11 Å (6 O), In at 2.23 Å (6 O)", "moved_from_there_Å": 0.24, "initial-state_shift_in_r²SCAN_eV": 0.75, "of_which_the_change_from_the_perfect_film_eV": 0.96, "shift_with_the_hole_eV": {"r²SCAN": 0.66, "LAK": 0.68, "HSE06": 0.71}}, {"line": "In 3d of atom 0", "is": "a metal with a share of the trapped electrons", "neighbours": "O at 2.11, 2.16, 2.27 and 2.48 Å; nearest metal In at 2.82 Å", "from_the_defect_Å": 3.01, "in_the_perfect_film": "O at 2.02, 2.04, 2.10 and 2.10 Å; nearest metal Zn at 3.17 Å", "moved_from_there_Å": 0.67, "s_electrons_gained_in_r²SCAN": 0.16, "initial-state_shift_in_r²SCAN_eV": 0.27, "of_which_the_change_from_the_perfect_film_eV": 0.08, "shift_with_the_hole_eV": {"r²SCAN": -0.49, "LAK": -0.5, "HSE06": -0.56}}, {"line": "In 3d of atom 2", "is": "a metal with a share of the trapped electrons", "neighbours": "O at 2.07, 2.12, 2.17, 2.22 and 2.46 Å; nearest metal In at 2.82 Å", "from_the_defect_Å": 2.6, "in_the_perfect_film": "O at 2.11, 2.15, 2.21, 2.22, 2.26 and 2.28 Å; nearest metal Ga at 3.05 Å", "moved_from_there_Å": 0.4, "s_electrons_gained_in_r²SCAN": 0.07, "initial-state_shift_in_r²SCAN_eV": 0.08, "of_which_the_change_from_the_perfect_film_eV": 0.28, "shift_with_the_hole_eV": {"r²SCAN": -0.44, "LAK": -0.5, "HSE06": -0.49}}], "other_atoms_within_4_Å": {"columns": "the atom (and its neighbours), its distance from the defect in Å, its initial-state shift in r²SCAN, and the change in that from the perfect film, in eV", "rows": ["O 107 (In2GaZn, was In3Ga) 1.87 0.89 0.51", "O 83 (InGa2, was InGa2Zn) 2.08 0.58 0.79", "Ga 37 (4 O, was 5 O) 2.17 0.38 0.35", "Zn 65 (5 O) 2.20 0.27 0.55", "In 21 (5 O, was 6 O) 2.35 0.15 0.42", "O 152 (In2Zn2) 2.68 0.23 0.37", "O 94 (In2Zn2) 2.90 -0.05 0.22", "O 157 (In3Zn) 3.25 0.09 -0.15", "O 114 (In2GaZn) 3.29 0.12 0.24", "O 100 (InGaZn, was In2GaZn) 3.31 0.17 -0.07", "O 72 (In3Zn) 3.41 0.23 0.31", "O 149 (In3Zn) 3.54 -0.41 -0.35", "Zn 68 (4 O) 3.54 -0.33 -0.16", "O 161 (In2Ga) 3.54 -0.34 0.29", "Zn 55 (4 O) 3.65 0.84 0.69", "In 7 (6 O) 3.66 0.03 0.32", "O 79 (In2GaZn) 3.75 -0.04 -0.04", "Zn 60 (5 O) 3.78 0.42 0.45", "O 140 (In3Zn) 3.90 -0.17 -0.68", "Ga 44 (5 O) 3.94 0.31 0.44", "In 16 (6 O, was 5 O) 3.97 0.18 0.12"]}, "initial-state_shifts_in_r²SCAN_of_the_cell's_98_O": {"mean_change_from_the_perfect_film_of_the_13_within_4_Å_eV": 0.19, "greatest_eV": {"here": 0.98, "at_the_same_sites_in_the_perfect_film": 0.99}, "number_over_+0.8_eV": {"here": 2, "at_the_same_sites_in_the_perfect_film": 1}}, "mean_seconds_for_one_hole_on_16_vCPUs,_with_the_last_two_starting_from_r²SCAN's_orbitals": {"the start in PBEsol": 209, "r²SCAN": 392, "LAK": 553, "HSE06": 2457}, "run_times": ["r²SCAN ground state, with core levels and field gradients, in VASP, 2 runs (170 to 171 atoms): 642 to 908 s each on 16 vCPUs (AMD EPYC).", "single points with a core hole in r²SCAN, then LAK, then HSE06, in VASP, 3 runs (170 atoms): 2,931 to 4,694 s each on 16 vCPUs (AMD EPYC, Intel Xeon).", "LAK ground state, with core levels and field gradients, in VASP (170 atoms): 1,091 s on 16 vCPUs (AMD EPYC).", "HSE06 ground state, with core levels and field gradients, in VASP (170 atoms): 4,071 s on 16 vCPUs (AMD EPYC)."]}